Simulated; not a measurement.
{"material": "amorphous Ti₄₃Nb₃₈Ge₁₉ oxide", "family": "optical oxide films and glasses", "design": {"base": "Ti", "second": "Nb", "second_percent": 38, "third": "Ge", "third_percent": 19, "fourth": null, "fourth_percent": 0}, "nominal_atomic_percent": {"Ge": 5.96, "Nb": 11.91, "O": 68.65, "Ti": 13.48}, "method": "The learned potential PET-MAD-S 1.6 cooled 6 melts of about 100 atoms (starting temperature 3300 to 3800 K) at 72 to 85 K/ps, with its pressure corrected to DFT's, to 45% of their starting temperature, and then to 300 K in a few ps. r²SCAN+rVV10 then relaxed each glass's atoms and volume at 0 K. Springs kept the hot anions from pairing. So fast a quench leaves more disorder than a real glass has, and the composition may really crystallise or unmix. VASP then calculated the cells in r²SCAN+rVV10 at one k-point, without spin. A cell counts as relaxed if no force is over 0.15 eV/Å. A learned potential proposes how the ions follow a strain or a field, and directions in which it slides are pinned. That can leave one cell's modulus a fifth too high. The moduli are Voigt's averages, an upper bound. Neighbours are counted within 1.32 times the cation's usual distance to its three nearest anions, and their means are over the cations. The mean bond length averages each kind of bond's median. The formation energy is from the elements' crystals and molecules, whose runs had their own cutoff and k-meshes, with no correction. The electrons' responses are plain r²SCAN's. The spectrum is of independent electrons on a finer mesh, with the empty bands raised by HSE06's shift. Tauc's line is fitted where α is 30,000 to 200,000 per cm, and no gap is given where it ends well below the cells' lowest transitions. The index is at 633 nm, from ε∞ in a finite field, with that spectrum's dispersion.", "check_against_measurements": {"summary": "Against measurements on dense films and bulk glasses of oxides and oxynitrides, this method's mean error, and its root-mean-square error in a change, were: density 1% low and 5% (45 cases); Young's modulus 18% low and 21% (29 cases); index 1% high and 3% (34 cases); dielectric constant κ 3% low and 37% (76 cases); Tauc gap 13% low and 23% (31 cases, and 1 with no value). Over amorphous materials of all sorts, they were 1% high and 2% for 50 bond lengths, and 1% high and 13% for 53 coordination numbers. No formation energy or thermal conductivity was compared.", "properties": {"density": {"bar": "met", "least_change_taken_as_resolved": "12%"}, "Young's modulus": {"bar": "missed, with an error in a change of 21% (23% among films), against a bar of 11% and 64% for predicting no change", "least_change_taken_as_resolved": "26%"}, "refractive index": {"bar": "missed, with an error in a change of 4.1% among films, against a bar of 3.5% and 19% for predicting no change", "least_change_taken_as_resolved": "7%"}, "dielectric constant κ": {"bar": "missed, with an error in a change of 37% (45% among films), against a bar of 15% and 90% for predicting no change", "least_change_taken_as_resolved": "57%"}, "Tauc gap": {"bar": "missed, with an error in a change of 23%, against a bar of 9% and 39% for predicting no change", "least_change_taken_as_resolved": "26%"}, "mean bond length": {"bar": "missed, with an error in a change of 2.7% among films, against a bar of 2% and 22% for predicting no change", "least_change_taken_as_resolved": "4%"}, "mean coordination number": {"bar": "missed, with an error in a change of 13% (15% among films), against a bar of 10% and 69% for predicting no change", "least_change_taken_as_resolved": "17%"}}}, "density_g_per_cm3": {"mean": 4.156, "standard_error": 0.097, "cells": 6}, "youngs_modulus_gpa": {"mean": 82.612, "standard_error": 5.133, "cells": 6}, "refractive_index": {"mean": 2.167, "standard_error": 0.038, "cells": 4}, "static_dielectric_constant": {"mean": 21.103, "standard_error": 2.321, "cells": 4}, "tauc_gap_ev": {"mean": 4.12, "standard_error": 0.078, "cells": 4}, "mean_coordination": {"mean": 5.28, "standard_error": 0.063, "cells": 6}, "mean_bond_length_angstrom": {"mean": 1.916, "standard_error": 0.008, "cells": 6}, "formation_energy_ev_per_atom": {"mean": -2.811, "standard_error": 0.003, "cells": 6}, "reuss_lower_bound_on_youngs_modulus_gpa": 72.796, "neighbours": {"Ge": {"O": {"number": 4.167, "median_distance_angstrom": 1.757}}, "Nb": {"O": {"number": 5.708, "median_distance_angstrom": 1.963}}, "O": {"Ge": {"number": 0.362, "median_distance_angstrom": 1.757}, "Nb": {"number": 0.993, "median_distance_angstrom": 1.963}, "Ti": {"number": 1.056, "median_distance_angstrom": 1.927}}, "Ti": {"O": {"number": 5.395, "median_distance_angstrom": 1.927}}}, "spectrum": {"note": "Near and below the gap it includes the defect states that so fast a quench leaves.", "photon_energy_ev": [3.1, 3.6, 4.1, 4.6, 5.1, 5.6, 6.1, 6.6, 7.1], "epsilon_2": [0.0, 0.0, 0.056, 0.839, 2.994, 5.164, 5.556, 5.307, 5.032]}, "notes_on_the_results": {"remarks": ["HSE06's highest filled and lowest empty levels at Γ, which may be a defect's, lie 4.27, 3.79, 3.88, 4.47 eV apart in the cells. It puts the six levels on each side of the gap 1.15 eV further apart, on average, than r²SCAN does.", "Tauc's line is fitted to the cells' mean r²SCAN spectrum of independent electrons, raised by that much, where α is 30,000 to 200,000 cm⁻¹. α first reaches 10,000 cm⁻¹ at 4.25 eV and 100,000 cm⁻¹ at 4.70 eV.", "The cells' own indices are 2.099, 2.205, 2.253, 2.108, and those cells' mean density is 4.109 g/cm³."]}, "run_times": ["melt and quench on the learned potential PET-MAD-S 1.6 (with VASP's single points, to correct its pressure), 6 runs (99 to 102 atoms): 8,133 to 9,886 s each on 4 vCPUs (AMD EPYC).", "r²SCAN+rVV10 relaxation in VASP, 6 runs (99 to 102 atoms): 585 to 2,687 s each on 16 vCPUs (AMD EPYC).", "r²SCAN response to a field in VASP, 4 runs (99 to 102 atoms): 1,960 to 4,934 s each on 16 vCPUs (AMD EPYC, Intel Xeon).", "r²SCAN response to a field in VASP (again, by damped steps, as the Born charges had missed their sum rule) (99 atoms): 5,835 s on 16 vCPUs (AMD EPYC).", "r²SCAN+rVV10 force constants in VASP, 4 runs (99 to 102 atoms): 1,033 to 2,098 s each on 16 vCPUs (AMD EPYC, Intel Xeon).", "r²SCAN+rVV10 elastic constants in VASP, 6 runs (99 to 102 atoms): 2,124 to 3,915 s each on 16 vCPUs (AMD EPYC, Intel Xeon).", "HSE06 levels in VASP, 4 runs (99 to 102 atoms): 323 to 449 s each on 16 vCPUs (AMD EPYC, Intel Xeon).", "r²SCAN optical spectrum in VASP, 4 runs (99 to 102 atoms): 631 to 1,156 s each on 16 vCPUs (AMD EPYC, Intel Xeon)."]}